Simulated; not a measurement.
{"formula": "SrPtZnGa2", "space_group": "I-4m2", "property": "plasma frequency and Fermi velocity", "method": {"name": "r²SCAN", "program": "The DFT code and BoltzTraP2 26.3.1", "known_error": "In our tests on 28 metals, its plasma frequencies missed the measured ones by 13% in the median and were mostly too high, most of all in the magnets Fe and FeSn, at 1.7 and 2.6 times the measured."}, "notes": ["BoltzTraP2 interpolated the bands from 444 irreducible k-points. The sums over the Fermi surface are at 300 K, without spin–orbit coupling. The plasma frequency is Drude's, unscreened. All electrons are taken to have one mean free path λ, which isn't calculated. Correlations that make electrons heavier are left out."], "values": {"plasma_frequency_eV": 5.83, "rms_fermi_velocity_1e5_m_per_s": 7.56, "resistivity_times_mean_free_path_1e-16_ohm_m2": 11.3, "lowest_plasma_frequency_eV": 5.51, "highest_plasma_frequency_eV": 5.99, "resistivity_times_mean_free_path_along_best_axis_1e-16_ohm_m2": 10.4, "resistivity_times_mean_free_path_along_worst_axis_1e-16_ohm_m2": 13.9}, "structure": {"cell": {"a": 4.358, "c": 10.542}, "sites": [["Sr", "2a", 0, 0, 0], ["Pt", "2c", 0, 0.5, 0.25], ["Zn", "2d", 0, 0.5, 0.75], ["Ga", "4e", 0, 0, 0.3738]], "relaxed_in": "r²SCAN", "starting_structure": "a calculated one from the Alexandria database"}, "ground_state": {"method": "r²SCAN", "program": "dft", "energy_above_hull_meV_per_atom": 70, "magnetic_order": "none"}, "notes_on_the_results": {"notes": ["The plasma frequency is 5.99 eV in the ab plane and 5.51 along c, with a root mean square of 5.83. On their own k-mesh, these sums have 0.46 states per eV and atom at the Fermi level.", "The resistivity times λ is 10.4 × 10⁻¹⁶ Ω m² in the ab plane and 13.9 along c, with a harmonic mean of 11.3."]}, "run_times": {"this_property": ["r²SCAN single point with band energies, 4 runs (5 atoms, 512 k-points): from 14 s (bands at 89 k-points) to 35 s (bands at 320 k-points) on 4 vCPUs (AMD EPYC), summing to 1.7 min.", "r²SCAN single point with band energies (5 atoms, 512 k-points, bands at 444 k-points): 13 s on 16 vCPUs (AMD EPYC).", "BoltzTraP2, band interpolation and Boltzmann transport, 3 runs (5 atoms, 4 bands): from 10 s (89 irreducible k-points) to 11 s (180 irreducible k-points) on 4 vCPUs (Intel Xeon), summing to 31 s.", "Together these used 12 vCPU-minutes."]}}